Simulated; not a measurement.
{"material": "amorphous La₆₆Hf₂₂Ba₁₂ oxide", "family": "amorphous high-κ oxides", "design": {"base": "La", "second": "Hf", "second_percent": 22, "third": "Ba", "third_percent": 12, "fourth": null, "fourth_percent": 0, "nitrogen": 0}, "nominal_atomic_percent": {"Ba": 4.71, "Hf": 8.63, "La": 25.88, "O": 60.78}, "method": "One cell of this glass, which learned potentials quenched from the melt and DFT then relaxed. One cell's values scatter about the glass's. Springs kept the hot anions from pairing. So fast a quench leaves more disorder than a real glass has, and the composition may really crystallise or unmix. VASP then calculated the cells in r²SCAN+rVV10 at one k-point, without spin. A cell counts as relaxed if no force is over 0.15 eV/Å. A learned potential proposes how the ions follow a strain or a field, and directions in which it slides are pinned. That can leave one cell's modulus a fifth too high. The moduli are Voigt's averages, an upper bound. Neighbours are counted within 1.32 times the cation's usual distance to its three nearest anions, and their means are over the cations. The mean bond length averages each kind of bond's median. The formation energy is from the elements' crystals and molecules, whose runs had their own cutoff and k-meshes, with no correction. The electrons' responses are plain r²SCAN's. The spectrum is of independent electrons on a finer mesh, with the empty bands raised by HSE06's shift. Tauc's line is fitted where α is 30,000 to 200,000 per cm, and no gap is given where it ends well below the cells' lowest transitions. The index is at 633 nm, from ε∞ in a finite field, with that spectrum's dispersion.", "check_against_measurements": {"summary": "Against measurements on dense films and bulk glasses of oxides and oxynitrides, this method's mean error, and its root-mean-square error in a change, were: density 1% low and 5% (45 cases); Young's modulus 18% low and 21% (29 cases); index 1% high and 3% (34 cases); dielectric constant κ 3% low and 37% (76 cases); Tauc gap 13% low and 23% (31 cases, and 1 with no value). Over amorphous materials of all sorts, they were 1% high and 2% for 50 bond lengths, and 1% high and 13% for 53 coordination numbers. No formation energy or thermal conductivity was compared.", "properties": {"density": {"bar": "met", "least_change_taken_as_resolved": "12%"}, "Young's modulus": {"bar": "missed, with an error in a change of 21% (23% among films), against a bar of 11% and 64% for predicting no change", "least_change_taken_as_resolved": "26%"}, "refractive index": {"bar": "missed, with an error in a change of 4.1% among films, against a bar of 3.5% and 19% for predicting no change", "least_change_taken_as_resolved": "7%"}, "dielectric constant κ": {"bar": "missed, with an error in a change of 37% (45% among films), against a bar of 15% and 90% for predicting no change", "least_change_taken_as_resolved": "57%"}, "Tauc gap": {"bar": "missed, with an error in a change of 23%, against a bar of 9% and 39% for predicting no change", "least_change_taken_as_resolved": "26%"}, "mean bond length": {"bar": "missed, with an error in a change of 2.7% among films, against a bar of 2% and 22% for predicting no change", "least_change_taken_as_resolved": "4%"}, "mean coordination number": {"bar": "missed, with an error in a change of 13% (15% among films), against a bar of 10% and 69% for predicting no change", "least_change_taken_as_resolved": "17%"}}}, "known_limit": "In the comparison with measurements, five of nine films with much La or Zr had a calculated κ of 1.6 to 1.8 times the measured one, though two of LaLuO₃ had a third too little. So a rise in κ that comes from adding either may not be real.", "atoms_in_the_cell": {"Ba": 4, "Hf": 9, "La": 26, "O": 61}, "density_g_per_cm3": 6.675, "youngs_modulus_gpa": 77.582, "mean_coordination": 6.256, "mean_bond_length_angstrom": 2.413, "formation_energy_ev_per_atom": -3.647, "bulk_modulus_gpa": 76.833, "shear_modulus_gpa": 29.129, "failures": [], "structure_from_the_learned_potential": {"cubic_cell_side_angstrom": 11.894, "positions_angstrom": {"Ba": [[9.649, 8.039, 11.43], [8.633, 9.57, 3.25], [3.143, 5.214, 2.549], [1.116, 1.614, 0.193]], "Hf": [[4.659, 5.745, 11.24], [0.999, 0.724, 7.869], [4.414, 2.776, 6.181], [7.631, 5.617, 10.112], [11.59, 10.434, 0.709], [7.417, 8.799, 8.356], [9.929, 5.425, 4.633], [2.742, 3.345, 8.916], [2.857, 1.876, 3.572]], "La": [[1.241, 6.228, 10.765], [6.951, 2.897, 3.669], [10.837, 10.108, 6.525], [1.49, 7.528, 6.066], [1.163, 9.62, 9.477], [10.49, 6.325, 7.957], [10.353, 4.523, 0.869], [10.274, 1.519, 3.859], [7.143, 11.779, 6.166], [4.559, 11.647, 9.639], [0.307, 7.54, 2.589], [6.375, 9.564, 0.07], [0.778, 3.575, 5.914], [6.736, 2.65, 8.62], [10.902, 3.248, 9.269], [4.25, 8.058, 8.5], [5.428, 11.705, 2.647], [8.599, 1.049, 0.66], [4.732, 8.326, 4.164], [0.737, 11.014, 3.833], [6.704, 5.918, 5.759], [5.074, 2.476, 0.047], [3.021, 9.525, 0.57], [7.064, 6.283, 2.255], [3.606, 11.194, 6.16], [9.093, 11.603, 9.407]], "O": [[6.468, 1.834, 1.654], [0.893, 1.807, 3.976], [3.481, 8.864, 6.304], [1.21, 1.982, 9.546], [11.524, 8.302, 7.812], [8.03, 4.939, 4.002], [8.558, 7.196, 9.108], [5.978, 7.034, 10.366], [7.648, 8.161, 1.156], [3.705, 9.512, 10.234], [2.985, 3.534, 4.796], [4.637, 11.638, 0.184], [7.856, 9.698, 10.118], [1.314, 11.054, 11.489], [10.94, 5.444, 10.31], [10.552, 2.542, 11.39], [10.285, 11.25, 4.655], [5.196, 1.057, 7.127], [4.152, 2.069, 9.812], [7.878, 0.958, 4.278], [7.27, 1.231, 10.546], [4.11, 4.131, 7.654], [7.412, 11.056, 1.496], [3.122, 4.598, 10.544], [9.215, 2.753, 2.155], [11.442, 11.323, 8.582], [4.814, 1.74, 4.342], [8.521, 4.298, 8.886], [0.602, 5.538, 1.086], [2.366, 7.239, 3.924], [5.78, 10.051, 8.228], [1.268, 9.668, 2.033], [3.007, 11.755, 3.724], [9.03, 6.323, 6.188], [8.237, 1.123, 7.8], [8.394, 5.569, 0.01], [3.341, 7.023, 0.115], [8.564, 10.04, 7.336], [6.249, 7.447, 7.423], [1.023, 4.425, 8.337], [10.591, 9.024, 1.752], [5.219, 5.944, 3.834], [10.227, 6.174, 2.822], [6.288, 3.492, 6.034], [5.551, 10.607, 4.807], [11.715, 5.813, 5.74], [3.182, 2.435, 1.725], [0.416, 8.468, 11.386], [4.854, 9.377, 2.066], [11.375, 0.13, 1.912], [1.126, 11.365, 6.195], [5.27, 4.912, 0.995], [7.04, 7.777, 4.126], [10.058, 11.031, 11.447], [11.52, 2.052, 7.22], [2.601, 11.345, 8.428], [6.067, 4.33, 10.309], [10.5, 3.57, 4.875], [2.523, 2.039, 7.096], [0.098, 8.848, 4.796], [2.074, 7.486, 8.768]]}}, "structure_relaxed_by_dft": {"cubic_cell_side_angstrom": 11.882, "positions_angstrom": {"Ba": [[9.624, 8.043, 11.437], [8.625, 9.558, 3.28], [3.164, 5.223, 2.578], [1.083, 1.616, 0.17]], "Hf": [[4.655, 5.757, 11.244], [1.023, 0.731, 7.861], [4.401, 2.751, 6.172], [7.61, 5.643, 10.075], [11.58, 10.412, 0.704], [7.402, 8.812, 8.337], [9.936, 5.409, 4.609], [2.735, 3.362, 8.899], [2.844, 1.873, 3.547]], "La": [[1.244, 6.236, 10.766], [6.92, 2.896, 3.658], [10.832, 10.123, 6.523], [1.49, 7.543, 6.066], [1.176, 9.631, 9.472], [10.495, 6.337, 7.955], [10.328, 4.5, 0.817], [10.25, 1.527, 3.806], [7.173, 11.801, 6.16], [4.588, 11.634, 9.674], [0.286, 7.519, 2.612], [6.37, 9.54, 0.092], [0.786, 3.566, 5.882], [6.694, 2.675, 8.611], [10.852, 3.219, 9.204], [4.254, 8.062, 8.511], [5.443, 11.677, 2.674], [8.535, 1.05, 0.64], [4.769, 8.292, 4.204], [0.745, 11.004, 3.825], [6.735, 5.858, 5.802], [5.041, 2.502, 0.051], [3.043, 9.542, 0.611], [7.109, 6.248, 2.285], [3.632, 11.17, 6.176], [9.109, 11.61, 9.402]], "O": [[6.431, 1.83, 1.645], [0.888, 1.796, 3.946], [3.485, 8.839, 6.306], [1.201, 2.01, 9.522], [11.528, 8.311, 7.802], [8.039, 4.893, 4.028], [8.566, 7.217, 9.099], [5.964, 7.059, 10.375], [7.632, 8.138, 1.193], [3.704, 9.508, 10.25], [2.976, 3.528, 4.781], [4.613, 11.593, 0.23], [7.827, 9.71, 10.09], [1.312, 11.061, 11.484], [10.941, 5.406, 10.289], [10.474, 2.48, 11.301], [10.289, 11.28, 4.667], [5.199, 1.05, 7.137], [4.106, 2.064, 9.819], [7.841, 0.929, 4.212], [7.174, 1.227, 10.54], [4.176, 4.089, 7.677], [7.418, 11.03, 1.496], [3.121, 4.617, 10.519], [9.176, 2.775, 2.111], [11.448, 11.327, 8.586], [4.785, 1.713, 4.35], [8.492, 4.323, 8.848], [0.566, 5.532, 1.084], [2.395, 7.267, 3.926], [5.757, 10.045, 8.189], [1.254, 9.643, 2.019], [3.006, 11.739, 3.678], [9.051, 6.272, 6.189], [8.248, 1.155, 7.829], [8.386, 5.575, 11.866], [3.332, 7.031, 0.134], [8.549, 10.045, 7.306], [6.249, 7.405, 7.444], [1.031, 4.431, 8.275], [10.567, 9.021, 1.767], [5.247, 5.872, 3.883], [10.15, 6.186, 2.787], [6.296, 3.44, 6.028], [5.575, 10.588, 4.837], [11.736, 5.826, 5.644], [3.163, 2.455, 1.708], [0.384, 8.475, 11.362], [4.878, 9.334, 2.115], [11.361, 0.134, 1.904], [1.148, 11.339, 6.194], [5.269, 4.917, 1.01], [7.072, 7.729, 4.169], [10.036, 10.992, 11.435], [11.514, 2.024, 7.185], [2.622, 11.353, 8.434], [6.043, 4.361, 10.296], [10.522, 3.558, 4.829], [2.536, 2.039, 7.072], [0.068, 8.845, 4.779], [2.079, 7.475, 8.77]]}}, "run_times": ["melt and quench on the learned potential PET-MAD-S 1.6 (with VASP's single points, to correct its pressure), 6 runs (99 to 102 atoms): 7,692 to 18,655 s each on 4 vCPUs (AMD EPYC).", "r²SCAN+rVV10 relaxation in VASP, 6 runs (99 to 102 atoms): 883 to 12,701 s each on 16 vCPUs (AMD EPYC, Intel Xeon).", "r²SCAN response to a field in VASP, 4 runs (99 to 102 atoms): 2,644 to 4,898 s each on 16 vCPUs (AMD EPYC, Intel Xeon).", "r²SCAN+rVV10 force constants in VASP, 4 runs (99 to 102 atoms): 1,084 to 2,257 s each on 16 vCPUs (AMD EPYC).", "r²SCAN+rVV10 elastic constants in VASP, 6 runs (99 to 102 atoms): 2,524 to 5,845 s each on 16 vCPUs (AMD EPYC, Intel Xeon).", "HSE06 levels in VASP, 4 runs (99 to 102 atoms): 401 to 592 s each on 16 vCPUs (AMD EPYC, Intel Xeon).", "r²SCAN optical spectrum in VASP, 4 runs (99 to 102 atoms): 1,202 to 2,177 s each on 16 vCPUs (AMD EPYC, Intel Xeon)."]}